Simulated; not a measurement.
{"formula": "InAl3As4", "space_group": "P-43m", "property": "a dopant's or impurity's charge states, levels and formation energy", "of": {"defect": "Co on Al's site"}, "series": ["Guests on Al's site in InAl3As4 (P-43m)", "Co on Al's site in different crystals"], "results": {"r²SCAN": {"method": {"name": "r²SCAN supercell at one k-point, searched from several starting structures in PBEsol, corrected for its size, and set against HSE06's band edges, with the energies of the states that are stable or nearly so from a larger supercell of 96 atoms", "program": "VASP 6.6.1 for the supercells and the alignment of the band edges, and our DFT code for the host's permittivities, gap in HSE06 and competing phases, with our own scripts for the search, the relaxations and the size correction", "known_error": "As it's run here, against 45 measured levels of 3d metals on a site (19 in Si or Ge), this method was 0.21 eV off on average, or 17% of the gap (101% at worst), and mostly too high, where guessing mid-gap is 24% off. Any that it didn't find in the gap (8) count as at its edge. That missed our pass mark, since it often mistook the change from one guest to another. As it's run here, 30 levels of 3d metals were 0.19 eV from measured ones on average, or 22% of their mean depth, and mostly too high. Any that it didn't find in the gap (1) count as at its edge. The tests of the method as it's run here weren't blind: the calculation, and our rules for which values count, were refined after results on those cases had been seen, though nothing was fitted to them. With earlier builds and no larger supercell, a blind test passed our mark on 28 levels of Ti to Cu, nearly all in tetrahedral semiconductors, whose depths were 0.18 eV from measured ones on average (21% of the mean depth), though both in gaps of over 3.5 eV were 0.8 eV too high. Formation energies were checked only for 8 interstitial 3d metals in Si, and were 0.43 eV (16%) from measured ones on average, and mostly too low.", "formation_energies": "They are VASP's, all lowered by 0.01 eV, which is our DFT code's difference from it on single points at a charge of −1, each with its own elements. That is because VASP's PAW files here are lighter."}, "values": {"host_band_gap_in_HSE06_eV": 2.15, "stable_charges": [1, 0, -1, -2], "transition_levels": [{"charges": "+1/0", "above_valence_band_eV": 0.23, "below_conduction_band_eV": 1.92}, {"charges": "0/-1", "above_valence_band_eV": 0.54, "below_conduction_band_eV": 1.61}, {"charges": "-1/-2", "above_valence_band_eV": 2.09, "below_conduction_band_eV": 0.06}], "formation_energy_with_fermi_level_at_valence_band_top_eV": {"+1": 1.34, "0": 1.58, "-1": 2.12, "-2": 4.21}, "formation_energy_with_fermi_level_in_mid_gap_eV": 1.04, "growth_for_these_energies": {"favours_the_defect": "most", "chemical_potentials_from_elements_at_0_K_eV": {"Co": -0.19, "Al": -0.92}, "in_equilibrium_with": ["the phases into which the crystal would decompose, in its place", "solid CoAs₂ from the Materials Project", "solid CoAl from the Materials Project", "solid AlAs from the Materials Project"]}, "unpaired_electrons": {"+1": 1, "0": null, "-1": 3, "-2": 2}}, "bader_charges": {"method": "Bader's partition of r²SCAN's density in our DFT code, on VASP's structures and spins, in units of e. They are usually much smaller than formal charges.", "by_the_cell's_charge": {"+1": {"guest": 0.44, "atom_that_it_replaces": 2.09, "nearest_neighbours": [{"element": "As", "count": 4, "mean_charge": -1.25, "in_the_perfect_crystal": -1.78}]}, "0": {"guest": 0.52, "atom_that_it_replaces": 2.09, "nearest_neighbours": [{"element": "As", "count": 4, "mean_charge": -1.37, "in_the_perfect_crystal": -1.78}]}, "−1": {"guest": 0.59, "atom_that_it_replaces": 2.09, "nearest_neighbours": [{"element": "As", "count": 4, "mean_charge": -1.5, "in_the_perfect_crystal": -1.78}]}, "−2": {"guest": 0.37, "atom_that_it_replaces": 2.09, "nearest_neighbours": [{"element": "As", "count": 4, "mean_charge": -1.53, "in_the_perfect_crystal": -1.78}]}}}, "second_code": {"method": "Our DFT code repeated the stable states in r²SCAN as single points on VASP's structures and spins, with its own PAW files and its own energies of the elements. It then searched each for a lower electronic state, with the spin free and the atoms held. The structures, the band edges, any change in a larger supercell and any hydrogen-like estimate are taken from the first calculation, so those aren't checked.", "levels_above_valence_band": {"(+1/0)": {"VASP_eV": 0.23, "dft_eV": 0.22, "difference_as_percent_of_the_gap": -0.6}, "(0/−1)": {"VASP_eV": 0.54, "dft_eV": 0.52, "difference_as_percent_of_the_gap": -0.7}, "(−1/−2)": {"VASP_eV": 2.09, "dft_eV": 2.09, "difference_as_percent_of_the_gap": 0.1}}, "formation_energy_from_the_elements_in_mid_gap": {"VASP_eV": 1.78, "dft_eV": 1.77, "difference_as_percent": -0.7}, "search_by_charge": {"+1": "It found no state more than 0.05 eV lower.", "0": "It found no state more than 0.05 eV lower.", "−1": "It found no state more than 0.05 eV lower.", "−2": "It found no state more than 0.05 eV lower."}}}, "HSE06": {"method": {"name": "HSE06 supercell at one k-point, with the atoms relaxed from where r²SCAN left them after a search in PBEsol, and corrected for its size, with r²SCAN's changes of energy in a larger supercell of 96 atoms", "program": "Our DFT code, after the semilocal runs in VASP 6.6.1, with our own scripts for the search, the relaxations and the size correction", "known_error": "As it's run here, against 45 measured levels of 3d metals on a site (19 in Si or Ge), this method was 0.18 eV off on average, or 16% of the gap (101% at worst), where guessing mid-gap is 24% off. Any that it didn't find in the gap (7) count as at its edge. That missed our pass mark, since it often mistook the change from one guest to another. As it's run here, 30 levels of 3d metals were 0.18 eV from measured ones on average, or 21% of their mean depth. Any that it didn't find in the gap (5) count as at its edge. The tests of the method as it's run here weren't blind: the calculation, and our rules for which values count, were refined after results on those cases had been seen, though nothing was fitted to them."}, "values": {"host_band_gap_eV": 2.15, "stable_charges": [1, 0, -1], "transition_levels": [{"charges": "+1/0", "above_valence_band_eV": 0.01, "below_conduction_band_eV": 2.14}, {"charges": "0/-1", "above_valence_band_eV": 0.26, "below_conduction_band_eV": 1.89}], "capture_of_a_carrier": {"charge_before": 0, "captures": "electron", "zero_phonon_line_eV": 1.89, "relaxation_energy_eV": 0.14, "mean_phonon_energy_meV": 27, "huang_rhys_factor": 5.1, "classical_barrier_to_nonradiative_capture_eV": 5.53, "emission_width_at_300_K_eV": 0.21}}}, "DD-RSH-CAM": {"method": {"name": "DD-RSH-CAM supercell at one k-point, with the atoms relaxed from where r²SCAN left them after a search in PBEsol, and corrected for its size, with r²SCAN's changes of energy in a larger supercell of 96 atoms", "program": "Our DFT code, after the semilocal runs in VASP 6.6.1, with our own scripts for the search, the relaxations and the size correction", "known_error": "As it's run here, against 42 measured levels of 3d metals on a site (19 in Si or Ge), this method was 0.23 eV off on average, or 19% of the gap (89% at worst), where guessing mid-gap is 24% off. Any that it didn't find in the gap (7) count as at its edge. That missed our pass mark, since it often mistook the change from one guest to another. It gave no value for 3 more. As it's run here, 27 levels of 3d metals were 0.44 eV from measured ones on average, or 51% of their mean depth. We count that as a miss. Any that it didn't find in the gap (7) count as at its edge. It gave no value for 3 more, which may be the harder ones. The tests of the method as it's run here weren't blind: the calculation, and our rules for which values count, were refined after results on those cases had been seen, though nothing was fitted to them."}, "values": {"host_band_gap_eV": 2.26, "stable_charges": null, "transition_levels": [{"charges": "+1/0", "above_valence_band_eV": null, "below_conduction_band_eV": null}, {"charges": "0/-1", "above_valence_band_eV": 0.25, "below_conduction_band_eV": 2.01}], "capture_of_a_carrier": {"charge_before": 0, "captures": "electron", "zero_phonon_line_eV": 2.01, "relaxation_energy_eV": 0.13, "mean_phonon_energy_meV": 27, "huang_rhys_factor": 4.7, "classical_barrier_to_nonradiative_capture_eV": 6.89, "emission_peak_if_radiative_eV": 1.88, "emission_width_at_300_K_eV": 0.2}}}}, "formation_energy_from_the_elements_in_mid_gap": {"about": "The guest comes from its element at 0 K, and any atom that it replaces returns to its own, so no compound limits their chemical potentials. The Fermi level is in the middle of HSE06's gap, and each method has its own lowest charge there. The elements have r²SCAN's structures and magnetic orders in each method, but for weak moments and moves worth under 0.05 eV, and any change that r²SCAN found in a larger supercell is added in each. Unless it's noted otherwise, the r²SCAN and rev-vdW-DF2 values are VASP's, shifted by our DFT code's difference from it on single points in r²SCAN. The HSE06 value comes from the same code and supercells as its levels, with no dispersion forces. The rev-vdW-DF2 value comes from single points in VASP on r²SCAN's structures and spins, at each charge within 0.5 eV of the lowest in r²SCAN. HSE06's and rev-vdW-DF2's formation energies haven't been checked against measurements. HSE06's value rests on elemental Co, and a hybrid is poorly suited to a magnetic metal.", "r²SCAN": {"program": "VASP, shifted towards our DFT code", "charge": -1, "energy_eV": 1.77}, "HSE06": {"program": "our DFT code", "charge": -1, "energy_eV": 0.93, "by_charge_with_fermi_level_at_valence_band_top_eV": {"+1": 1.73, "0": 1.74, "−1": 2.0}}, "rev-vdW-DF2": {"program": "VASP, shifted towards our DFT code", "charge": -1, "energy_eV": 2.13}, "agreement": {"on_the_sign": "they agree", "spread_eV": 1.2, "spread_as_percent_of_the_mean_size": 75}}, "explaining_quantities": {"about": "These are for the first supercell, and the charges that came out stable, except those whose energy is only an estimate. Each functional relaxes from the last one's structure, and stops once it's predicted to gain under 8 meV more (16 in r²SCAN, after its first step), so distances may be a few hundredths of an Å off its own minimum, or still the last one's. One k-point can split bonds that should be equal, by as much as 6% for a soft centre in a narrow gap, and so a splitting of that size doesn't show a real distortion. A guest's move off its site may be false too. Orbitals are Kohn–Sham ones at the supercell's one k-point, which misses the band edges, and count from that functional's own valence-band top with no correction for the cell's charge, so they aren't transition levels. The nearest atoms needn't all be bonded.", "host_band_edges_on_r²SCAN's_structure_with_the_mean_potentials_aligned": {"r²SCAN": {"valence_band_top_eV": 0.0, "conduction_band_bottom_eV": 1.87}, "HSE06": {"valence_band_top_eV": -0.21, "conduction_band_bottom_eV": 1.94}}, "host_static_permittivity_in_r²SCAN_principal_values": [11.2, 11.2, 11.2], "r²SCAN": {"moments_and_shares": "within VASP's atomic spheres", "nearest_atoms_of_the_replaced_atom_Å": {"As": [2.47, 2.47, 2.47, 2.47]}, "by_charge": {"+1": {"nearest_atoms_Å": {"As": [2.34, 2.34, 2.34, 2.34]}, "guest_off_its_site_Å": 0.01, "largest_move_of_a_host_atom_Å": 0.18, "the_cell's_moment_μB": 1, "moment_on_the_guest_μB": 1.49, "highest_filled_orbital": {"eV": -0.27, "percent_on_the_guest": 16}, "lowest_empty_orbital": {"eV": 0.15, "percent_on_the_guest": 31}}, "0": {"is_settled": false, "nearest_atoms_Å": {"As": [2.37, 2.37, 2.37, 2.37]}, "guest_off_its_site_Å": 0.01, "largest_move_of_a_host_atom_Å": 0.14, "the_cell's_moment_μB": 2, "moment_on_the_guest_μB": 1.9, "highest_filled_orbital": {"eV": -0.02, "percent_on_the_guest": 24}, "lowest_empty_orbital": {"eV": 0.24, "percent_on_the_guest": 32}}, "-1": {"nearest_atoms_Å": {"As": [2.41, 2.4, 2.41, 2.41]}, "guest_off_its_site_Å": 0.0, "largest_move_of_a_host_atom_Å": 0.07, "the_cell's_moment_μB": 3, "moment_on_the_guest_μB": 2.29, "highest_filled_orbital": {"eV": 0.08, "percent_on_the_guest": 26}, "lowest_empty_orbital": {"eV": 1.64, "percent_on_the_guest": 83}}, "-2": {"nearest_atoms_Å": {"As": [2.37, 2.37, 2.39, 2.39]}, "guest_off_its_site_Å": 0.12, "largest_move_of_a_host_atom_Å": 0.15, "the_cell's_moment_μB": 2, "moment_on_the_guest_μB": 1.78, "highest_filled_orbital": {"eV": 1.41, "percent_on_the_guest": 80}, "lowest_empty_orbital": {"eV": 2.35, "percent_on_the_guest": 15}}}}, "HSE06": {"moments_and_shares": "Hirshfeld's and Voronoi's, in our DFT code", "nearest_atoms_of_the_replaced_atom_Å": {"As": [2.47, 2.47, 2.47, 2.47]}, "by_charge": {"+1": {"nearest_atoms_Å": {"As": [2.43, 2.44, 2.44, 2.44]}, "guest_off_its_site_Å": 0.0, "largest_move_of_a_host_atom_Å": 0.13, "the_cell's_moment_μB": 1, "moment_on_the_guest_μB": 2.23, "highest_filled_orbital": {"eV": -0.41, "percent_on_the_guest": 3}, "lowest_empty_orbital": {"eV": 0.22, "percent_on_the_guest": 10}}, "0": {"nearest_atoms_Å": {"As": [2.44, 2.45, 2.45, 2.45]}, "guest_off_its_site_Å": 0.0, "largest_move_of_a_host_atom_Å": 0.09, "the_cell's_moment_μB": 2, "moment_on_the_guest_μB": 2.38, "highest_filled_orbital": {"eV": -0.18, "percent_on_the_guest": 8}, "lowest_empty_orbital": {"eV": 0.25, "percent_on_the_guest": 12}}, "-1": {"nearest_atoms_Å": {"As": [2.45, 2.45, 2.45, 2.45]}, "guest_off_its_site_Å": 0.0, "largest_move_of_a_host_atom_Å": 0.05, "the_cell's_moment_μB": 3, "moment_on_the_guest_μB": 2.55, "highest_filled_orbital": {"eV": -0.13, "percent_on_the_guest": 10}, "lowest_empty_orbital": {"eV": 2.5, "percent_on_the_guest": 29}}}}, "DD-RSH-CAM": {"moments_and_shares": "Hirshfeld's and Voronoi's, in our DFT code", "nearest_atoms_of_the_replaced_atom_Å": {"As": [2.47, 2.47, 2.47, 2.47]}, "by_charge": {"+1": {"is_settled": false, "nearest_atoms_Å": {"As": [2.51, 2.51, 2.51, 2.52]}, "guest_off_its_site_Å": 0.0, "largest_move_of_a_host_atom_Å": 0.12, "the_cell's_moment_μB": 1, "moment_on_the_guest_μB": 2.66, "highest_filled_orbital": {"eV": -0.43, "percent_on_the_guest": 2}, "lowest_empty_orbital": {"eV": 0.28, "percent_on_the_guest": 7}}, "0": {"is_settled": false, "nearest_atoms_Å": {"As": [2.51, 2.51, 2.54, 2.55]}, "guest_off_its_site_Å": 0.01, "largest_move_of_a_host_atom_Å": 0.11, "the_cell's_moment_μB": 2, "moment_on_the_guest_μB": 2.75, "highest_filled_orbital": {"eV": -0.27, "percent_on_the_guest": 6}, "lowest_empty_orbital": {"eV": 0.3, "percent_on_the_guest": 8}}, "-1": {"is_settled": false, "nearest_atoms_Å": {"As": [2.5, 2.5, 2.5, 2.5]}, "guest_off_its_site_Å": 0.0, "largest_move_of_a_host_atom_Å": 0.04, "the_cell's_moment_μB": 3, "moment_on_the_guest_μB": 2.81, "highest_filled_orbital": {"eV": -0.21, "percent_on_the_guest": 7}, "lowest_empty_orbital": {"eV": 2.7, "percent_on_the_guest": 3}}}}}, "structure": {"host": {"relaxed_in": "r²SCAN", "relaxed_by": "our DFT code", "cell": {"a": 5.781}, "sites": [["In", "1a", 0, 0, 0], ["Al", "3c", 0, 0.5, 0.5], ["As", "4e", 0.2605, 0.2605, 0.2605]], "starting_structure": "an ordered model of a disordered alloy, made by putting other elements into a structure from the Materials Project or the Crystallography Open Database and relaxing it with the learned potential PET-OMat"}, "defect_in_r²SCAN": {"supercell_vectors_Å": [[-5.781, -5.781, 5.781], [-5.781, 5.781, 5.781], [-5.781, 0.0, -11.561]], "the_16_nearest_atoms_from_the_guest_by_charge_Å": {"+1": [["As", -1.5, 1.28, -1.25], ["As", 1.51, 1.27, 1.25], ["As", 1.51, -1.24, -1.28], ["As", -1.51, -1.24, 1.28], ["In", 0.04, -2.8, 2.8], ["In", -0.03, -2.8, -2.81], ["In", 0.01, 2.83, 2.82], ["In", 0.0, 2.82, -2.83], ["Al", -2.92, -2.85, -0.02], ["Al", 2.93, -2.85, 0.02], ["Al", -2.93, -0.02, -2.87], ["Al", 2.93, -0.03, 2.87], ["Al", -2.91, 2.9, 0.05], ["Al", 2.92, 2.9, -0.06], ["Al", -2.92, 0.04, 2.9], ["Al", 2.93, 0.04, -2.9]], "0, not settled": [["As", 1.5, -1.25, -1.35], ["As", 1.5, 1.26, 1.34], ["As", -1.49, 1.27, -1.34], ["As", -1.49, -1.25, 1.36], ["In", 0.02, -2.82, 2.84], ["In", 0.03, 2.82, 2.85], ["In", 0.01, -2.82, -2.85], ["In", 0.0, 2.82, -2.86], ["Al", -2.88, -2.82, -0.01], ["Al", -2.87, 2.84, 0.02], ["Al", 2.89, -2.82, 0.0], ["Al", 2.88, 2.84, -0.02], ["Al", -2.91, -0.01, -2.91], ["Al", 2.92, 0.0, 2.91], ["Al", -2.92, 0.01, 2.92], ["Al", 2.93, 0.0, -2.92]], "-1": [["As", 1.48, 1.34, 1.34], ["As", -1.48, 1.34, -1.34], ["As", 1.48, -1.34, -1.34], ["As", -1.48, -1.34, 1.34], ["In", 0.03, 2.86, 2.85], ["In", -0.02, 2.85, -2.86], ["In", -0.03, -2.87, 2.85], ["In", 0.03, -2.87, -2.86], ["Al", -2.88, 0.02, -2.87], ["Al", -2.88, 2.87, -0.01], ["Al", 2.88, 0.02, 2.87], ["Al", 2.88, 2.87, 0.01], ["Al", -2.88, -0.03, 2.87], ["Al", 2.88, -0.02, -2.87], ["Al", 2.88, -2.87, -0.03], ["Al", -2.88, -2.88, 0.03]], "-2": [["As", -1.52, 1.2, -1.36], ["As", 1.52, 1.2, 1.37], ["As", 1.43, -1.43, -1.28], ["As", -1.42, -1.42, 1.3], ["In", -0.04, 2.71, -2.84], ["In", 0.05, 2.71, 2.85], ["Al", -2.88, 2.73, -0.02], ["Al", 2.88, 2.73, 0.03], ["Al", 2.87, -0.19, -2.83], ["Al", -2.86, -0.19, 2.85], ["Al", -2.9, -0.1, -2.88], ["Al", 2.9, -0.1, 2.9], ["In", 0.07, -2.98, -2.83], ["In", -0.06, -2.98, 2.84], ["Al", -2.85, -2.99, 0.07], ["Al", 2.86, -2.99, -0.06]]}}}, "notes": {"on all the methods": ["Charges from +4 to −4 were calculated, in a supercell of 48 atoms whose images lie 10.0 Å apart. There, at one mean-value k-point, away from Γ, VASP relaxed 65 defect structures with PBEsol, and then, with r²SCAN, the best at each charge that the defect held. A relaxation stops, often at its first step in the second functional, once it is predicted to gain under 4 meV more in the first or 8 meV in the second (16 after its first step), and that gain is counted. One that runs out of steps may have up to 50 meV left. The size correction (after Kumagai and Oba) uses a static permittivity of 11.2. Of the structures in PBEsol, 20 began from random distortions, at charges of +2, +1, 0, −1 and −2. Where PBEsol left other forms near the best there, the lowest few were relaxed in r²SCAN too. That stage found no clearly lower state that is counted.", "An electron that might trap itself beside it wasn't sought.", "Only the nearest neighbours are listed, so longer bonds may be left out.", "Every value leaves out spin–orbit coupling, which in r²SCAN narrows the host's gap by 0.10 eV (5%).", "The host was relaxed with its symmetry kept. On a coarser k-mesh that both codes took, VASP's gap with the supercell's PAW files differs from our DFT code's in HSE06 by +0.001 eV (+0.0%), and in DD-RSH-CAM by +0.015 eV (+0.7%).", "DD-RSH-CAM's share of exact exchange comes from the electronic permittivity in r²SCAN, and wasn't made self-consistent. Fitted to the screening in the random-phase approximation on r²SCAN's bands, its inverse range is 1.19 Å⁻¹.", "The search can still miss a lower structure. In 91 settled defects of a random sample, twelve further random starting structures at each charge that they held lowered the least energy at some Fermi level by over 0.1 eV in 11, in r²SCAN's first supercell. The median of those falls was 0.4 eV (17% of the gap), and the largest 1.9 eV. Counting unstable charges too, 27 of 424 states fell by over 0.1 eV. This record's values include no such further random structures.", "To scale any error here, 0.1 eV is 4.6% of this crystal's gap in HSE06. The tests and other runs of ours that the methods' notes cite mostly used earlier builds of the programs."], "on r²SCAN": ["Aligned by the mean electrostatic potential, HSE06's valence-band top lies 0.21 eV below r²SCAN's, and its conduction-band bottom 0.07 eV above r²SCAN's, whose gap is 1.87 eV with the supercell's settings. Unless it is said below, a deep level stays put while those edges move, so its depth changes by that edge's shift.", "With r²SCAN, VASP also relaxed the states that are stable or nearly so in a larger supercell, of 96 atoms whose images lie 14.2 Å apart, and corrected them likewise. That changed their energies by −0.24 eV at +1, −0.12 eV at 0, −0.02 eV at −1 and −0.06 eV at −2. The results include those changes, while the structures and the relaxation that follows a capture are the first cell's. Any other charge takes the change of the nearest one that was repeated. Counting from the valence-band top, the first cell alone gave (+1/0) at 0.12 eV; (0/−1) at 0.44 eV; (−1/−2) at 2.13 eV. A still larger cell might move (+1/0) by up to as much again, either way.", "At a charge of 0, with two unpaired electrons and 93% of the atoms' spin on one Co, it has 4 As at 2.37 Å, where Al had 4 As at 2.47 Å. At a charge of −1, with three unpaired electrons and 90% of the atoms' spin on one Co, it has 4 As at 2.41 Å, where Al had 4 As at 2.47 Å. At a charge of +1, with one unpaired electron and 79% of the atoms' spin on one Co, it has 4 As at 2.34 Å, where Al had 4 As at 2.47 Å. At a charge of −2, with two unpaired electrons and 96% of the atoms' spin on one Co, it has 4 As at 2.38 Å, where Al had 4 As at 2.47 Å.", "These energies put the crystal 11 meV per atom above its competing phases of other formulas, which is within the functional's error, so it is taken as level with them, which narrows the chemical potentials' range or fixes them.", "The atoms then move, by 2.5 amu^½ Å in mass-weighted distance, and give 0.21 eV to phonons, so the emission peaks at 1.40 eV. Of that relaxation, 0.05 eV is the correction for the cell's size, mostly for the ions' polarisation beyond it. The motion and its forces are only those within the cell. By the forces that set off that motion, the phonons' mean energy is 27 meV, and so the Huang–Rhys factor is 7.9. That makes the band 0.18 eV wide at half its height in the cold, and 0.26 eV at 300 K. The two states' parabolas cross 2.3 eV up, which is the classical barrier to capture without light. Any error in HSE06's gap passes into these energies. Stiff modes rule the phonons' mean energy, so the Huang–Rhys factor is a lower bound. This isn't the light of a transition within Co's own d or f shells, which wasn't calculated. In our tests of an earlier version of this method in GaN, emission peaks were 0.15 to 0.9 eV too low, or 4 to 26% of its gap.", "Where Co has a partly filled d or f shell, its levels are less sure, since r²SCAN misplaces such a shell. The spin isn't settled, since in the first supercell, with four unpaired electrons the charge of 0 lies only about 0.06 eV higher than with two. That near the conduction-band bottom, and at so high a charge, (−1/−2) may not lie in the gap at all, given the error of the correction for the cell's size.", "These numbers aren't settled, and are only for information. With the Fermi level at the valence-band top, the formation energy came out at 2.79 eV at a charge of +3.", "With the Fermi level at the valence-band top, the formation energy is 3.73 eV at a charge of +4, 7.44 eV at −3 and 10.91 eV at −4. By these runs those charges are never stable, and in a larger cell the defect may not keep them.", "With the Fermi level less than 0.05 eV below the conduction-band bottom its energy is below zero, so it would form until it had pushed the Fermi level back.", "The level (−1/−2) lies inside r²SCAN's own conduction band, and would leave the gap if it moved with that edge to HSE06's.", "The chemical potentials rest on energies at 0 K in r²SCAN, by our DFT code, of the elements, the host and any competing phases, each relaxed within its symmetry and searched for lower magnetic states in small cells. Those phases were picked from lists of known and predicted crystals by earlier calculations and learned potentials' estimates, so one may have been missed. Unmeasured cells that seem to be only the host with a little of the guest weren't counted."], "on HSE06": ["Our DFT code then relaxed the perfect cell and 13 of the defect's structures in HSE06, on the same lattice. The perfect cell's atoms moved by up to 0.01 Å, which gained 0.00 eV, and the defect's structures were given the same moves beforehand. The valence-band top and the gap of 2.15 eV are HSE06's by our DFT code for the crystal's own cell, whose atoms were relaxed likewise, but on a k-mesh and with its symmetry kept. That hardly changed the gap.", "At each structure's end our DFT code searched for a lower electronic state, with the net spin free. The atoms were held in that search, so it can miss a state that is lower only once they have moved. At a charge of +2 the state that counts is that search's, with opposed moments and no net spin, and lies 0.16 eV below the state with two unpaired electrons from which the search began, which is part of its gain on relaxing. At a charge of −4 it found a state 0.69 eV lower, with a net moment of 0.0 μB, which isn't counted, since a carrier is in a band or a wide orbital there, which gains too much by exchange with itself in so small a cell.", "With r²SCAN, VASP also relaxed the states that are stable or nearly so in a larger supercell, of 96 atoms whose images lie 14.2 Å apart, and corrected them likewise. That changed their energies by −0.24 eV at +1, −0.12 eV at 0, −0.02 eV at −1 and −0.06 eV at −2. HSE06 wasn't run in that cell, and its energies at those charges are given the same changes. A still larger cell might move a level by up to as much again, either way. Any other charge takes the change of the nearest one that was repeated.", "As the Fermi level rises through the gap, the defect's charge goes from +1 to 0, then −1. (+1/0) lies 0.01 eV above the valence-band top and 2.14 eV below the conduction-band bottom. (0/−1) lies 0.26 eV above the valence-band top and 1.89 eV below the conduction-band bottom.", "Counting from the valence-band top, the study from r²SCAN's energies, in the same gap, has (+1/0) at 0.23 eV; (0/−1) at 0.54 eV; (−1/−2) at 2.09 eV.", "At a charge of 0, with two unpaired electrons and 84% of the atoms' spin on one Co, it has 4 As at 2.45 Å, where Al had 4 As at 2.47 Å. At a charge of +1, with one unpaired electron and 64% of the atoms' spin on one Co, it has 4 As at 2.44 Å, where Al had 4 As at 2.47 Å. At a charge of −1, with three unpaired electrons and 85% of the atoms' spin on one Co, it has 4 As at 2.45 Å, where Al had 4 As at 2.47 Å.", "In HSE06 some of the charge is in a band at a charge of +4, +3 and −3, so those are left out.", "The defect's own relaxation in HSE06 gained 0.28 eV at +2, 0.15 eV at +1, 0.09 eV at 0, 0.05 eV at −1, 0.04 eV at −2 and 0.01 eV at −4.", "At a charge of 0 the defect can capture an electron from the conduction-band bottom, which frees 1.89 eV. Of that relaxation, 0.04 eV is the correction for the cell's size, mostly for the ions' polarisation beyond it. The motion and its forces are only those within the cell. By the forces that set off that motion, the phonons' mean energy is 27 meV, and so the Huang–Rhys factor is 5.1. That makes the band 0.14 eV wide at half its height in the cold, and 0.21 eV at 300 K. The two states' parabolas cross 5.5 eV up, which is the classical barrier to capture without light. Any error in HSE06's gap passes into these energies. Stiff modes rule the phonons' mean energy, so the Huang–Rhys factor is a lower bound. This isn't the light of a transition within Co's own d or f shells, which wasn't calculated. This hybrid's light, as it's calculated here, wasn't checked against measurement.", "Where Co has a partly filled d or f shell, its levels are less sure, since its starting structures and spins come from semilocal functionals, and a hybrid too can misplace such a shell.", "The level (+1/0) lies so near the valence-band top that the charge +1 may not be stable."], "on DD-RSH-CAM": ["Our DFT code then relaxed the perfect cell and 13 of the defect's structures in DD-RSH-CAM, on the same lattice. The perfect cell's atoms hardly moved. The valence-band top and the gap of 2.26 eV are DD-RSH-CAM's by our DFT code for the crystal's own cell, whose atoms were relaxed likewise, but on a k-mesh and with its symmetry kept. That hardly changed the gap. DD-RSH-CAM's share of exact exchange falls from 100% at short range to 11% at long range, which is the inverse of the crystal's electronic permittivity, and is half way between at 0.4 Å.", "A carrier is widely spread in the hybrid. In so small a cell such a hole's exchange with itself and the size correction tend to make its level too deep, and it may really be shallow. The levels beside a charge of +1 aren't settled.", "At each structure's end our DFT code searched for a lower electronic state, with the net spin free. The atoms were held in that search, so it can miss a state that is lower only once they have moved. At a charge of +2 the state that counts is that search's, with opposed moments and no net spin, and lies 0.08 eV below the state with two unpaired electrons from which the search began, which is part of its gain on relaxing. At a charge of 0 that search, which begins afresh, ended 0.23 eV higher, so it says little of the state that counts. At a charge of −2 it found a state 0.38 eV lower, with a net moment of 2.0 μB, which isn't counted, since a carrier is in a band or a wide orbital there, which gains too much by exchange with itself in so small a cell.", "With r²SCAN, VASP also relaxed the states that are stable or nearly so in a larger supercell, of 96 atoms whose images lie 14.2 Å apart, and corrected them likewise. That changed their energies by −0.24 eV at +1, −0.12 eV at 0, −0.02 eV at −1 and −0.06 eV at −2. DD-RSH-CAM wasn't run in that cell, and its energies at those charges are given the same changes. A still larger cell might move a level by up to as much again, either way. Any other charge takes the change of the nearest one that was repeated.", "As the Fermi level rises through the gap, the defect's charge seems to go from +1 to 0, then −1. (+1/0) isn't settled, and came out 0.01 eV above the valence-band top and 2.25 eV below the conduction-band bottom. (0/−1) lies 0.25 eV above the valence-band top and 2.01 eV below the conduction-band bottom.", "Counting from the valence-band top, the study from r²SCAN's energies, in HSE06's gap of 2.2 eV, has (+1/0) at 0.23 eV; (0/−1) at 0.54 eV; (−1/−2) at 2.09 eV.", "At a charge of 0, with two unpaired electrons and 78% of the atoms' spin on one Co, it has 4 As at 2.51 to 2.55 Å, where Al had 4 As at 2.47 Å. At a charge of +1, with one unpaired electron and 62% of the atoms' spin on one Co, it has 4 As at 2.51 Å, where Al had 4 As at 2.47 Å. At a charge of −1, with three unpaired electrons and 94% of the atoms' spin on one Co, it has 4 As at 2.50 Å, where Al had 4 As at 2.47 Å.", "In DD-RSH-CAM some of the charge is in a band at a charge of +4, +3, −3 and −4, so those are left out.", "The defect's own relaxation in DD-RSH-CAM gained 0.69 eV at +2, 0.57 eV at +1, 0.38 eV at 0, 0.19 eV at −1 and 0.11 eV at −2. At a charge of +1 a carrier has a wide orbital, which in so small a cell gains up to 0.20 eV too much by exchange with itself, so it may be bound that much less.", "At a charge of 0 the defect can capture an electron from the conduction-band bottom, which frees 2.01 eV. The atoms then move, by 1.7 amu^½ Å in mass-weighted distance, and give 0.13 eV to phonons, so the emission peaks at 1.88 eV. Of that relaxation, 0.03 eV is the correction for the cell's size, mostly for the ions' polarisation beyond it. The motion and its forces are only those within the cell. By the forces that set off that motion, the phonons' mean energy is 27 meV, and so the Huang–Rhys factor is 4.7. That makes the band 0.14 eV wide at half its height in the cold, and 0.20 eV at 300 K. The two states' parabolas cross 6.9 eV up, which is the classical barrier to capture without light. Any error in DD-RSH-CAM's gap passes into these energies. Stiff modes rule the phonons' mean energy, so the Huang–Rhys factor is a lower bound. This isn't the light of a transition within Co's own d or f shells, which wasn't calculated. This hybrid's light, as it's calculated here, wasn't checked against measurement.", "Where Co has a partly filled d or f shell, its levels are less sure, since its starting structures and spins come from semilocal functionals, and a hybrid too can misplace such a shell."]}, "run_times": ["HSE06 single point, with a search for lower states, in our DFT code, 2 runs (48 atoms): 164 to 335 s each on 8 vCPUs (AMD EPYC).", "HSE06 relaxation, with a search for lower states, in our DFT code, 14 runs (48 atoms): 103 to 2,745 s each on 8 vCPUs (AMD EPYC, Intel Xeon).", "HSE06 band edges of the host in our DFT code, 2 runs (8 atoms): 9 to 19 s each on 16 vCPUs (AMD EPYC, Intel Xeon).", "HSE06 relaxation of the host's own cell in our DFT code (8 atoms): 13 s on 8 vCPUs (AMD EPYC).", "DD-RSH-CAM single point, with a search for lower states, in our DFT code, 2 runs (48 atoms): 295 to 1,626 s each on 8 vCPUs (Intel Xeon).", "DD-RSH-CAM relaxation, with a search for lower states, in our DFT code, 14 runs (48 atoms): 132 to 10,704 s each on 8 vCPUs (AMD EPYC, Intel Xeon).", "DD-RSH-CAM band edges of the host in our DFT code, 2 runs (8 atoms): 11 to 12 s each on 16 vCPUs (AMD EPYC).", "DD-RSH-CAM relaxation of the host's own cell in our DFT code (8 atoms): 19 s on 8 vCPUs (AMD EPYC).", "HSE06 single point of a reference in our DFT code, 2 runs (1 to 2 atoms): 7 to 239 s each on 8 vCPUs (AMD EPYC).", "r²SCAN single point, with a search for lower states, in our DFT code, 5 runs (48 atoms): 41 to 186 s each on 8 vCPUs (AMD EPYC, Intel Xeon).", "r²SCAN single point of a reference in our DFT code, 2 runs (1 to 2 atoms): 3 to 28 s each on 8 vCPUs (AMD EPYC)."]}